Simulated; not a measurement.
{"formula": "PbTe", "space_group": "Fm-3m", "property": "the elastic constants, and the bulk, shear and Young's moduli, in HSE06", "method": {"name": "small strains in HSE06, starting from the crystal as relaxed in HSE06", "program": "dft", "run_in": "HSE06", "as_run": ["The DFT code strained the relaxed crystal in HSE06. Its stresses are corrected for a coarse k-mesh by runs of r²SCAN."], "in_general": "The crystal is relaxed in HSE06, with D3 dispersion if its ground state is in HSE06+D3 or has layers, chains or molecules, and strained slightly along each independent direction, in its magnetic order. Each cell's atoms are relaxed on a coarse k-mesh, and r²SCAN's change of stress on a fine one corrects for that, except in magnetic, correlated or nearly gapless insulators. The moduli are Hill's means at 0 K. The DFT code relaxes the crystal and each strained cell's atoms, and gives the stresses. Our own scripts combine them and fit the constants."}, "notes": ["The DFT code strained the relaxed crystal in HSE06. Its stresses are corrected for a coarse k-mesh by runs of r²SCAN."], "caution": "Some of these results are doubtful; see the notes after them.", "structure": {"cell": {"a": 6.514}, "sites": [["Pb", "4a", 0, 0, 0], ["Te", "4b", 0.5, 0.5, 0.5]], "relaxed_in": "HSE06", "starting_structure": "a measured one from the Crystallography Open Database"}, "values": {"bulk_modulus_in_HSE06_in_GPa": 42, "shear_modulus_in_HSE06_in_GPa": 27, "Young's_modulus_in_HSE06_in_GPa": 67}, "notes_on_the_results": {"notes": ["Elastic constants in GPa (atoms relaxed under strains of about 1%): C₁₁ = 116, C₁₂ = 5.3, C₄₄ = 15.8.", "A polycrystal, by Hill's mean: bulk modulus 42.1 GPa, shear modulus 26.9 GPa, Young's modulus 66.5 GPa, Poisson's ratio 0.24. The crystal is so anisotropic that the mean is only a rough guide, since Reuss's and Voigt's bounds put the shear modulus between 22.1 and 31.6 GPa.", "Held at the hybrid's lattice and not its own, and with its atoms relaxed, r²SCAN gives a bulk modulus of 44.0 GPa and a shear modulus of 26.9 GPa."]}, "run_times": {"this_calculation": ["r²SCAN relaxation in a fixed cell for the elastic constants, 3 runs (2 atoms, 7×7×7 k-mesh, 1 step): 5 to 10 s each on 4 vCPUs (Intel Xeon), summing to 25 s.", "HSE06 relaxation in a fixed cell for the elastic constants, 2 runs (2 atoms, 4×4×4 k-mesh, 1 step): 5 to 16 s each on 16 vCPUs (Intel Xeon).", "r²SCAN single point for the elastic constants, 4 runs (2 atoms): from 1 s (4×4×4 k-mesh) to 8 s (7×7×7 k-mesh) on 4 vCPUs, summing to 23 s.", "Together these used 8.8 vCPU-minutes."]}}